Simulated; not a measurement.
{"series": "On surfaces of Al₂O₃ that end in a halide, NbCl₅ hands one Cl to a metal atom, and leaves with one of the surface's halogen atoms", "what_changes": "the face or the site", "about": "These values are gathered from the members' own records, and the series may have further members that aren't given here. A pair of members is compared in the methods that have both. The methods disagree on it if two put it in opposite orders, each by more than any stated margin, and it's otherwise too close to tell if one is within that margin. Signs are counted likewise. A percentage is null where the mean size is within the margin. Agreement between methods doesn't show that they're right.", "quantities": [{"quantity": "the adsorption energy, in eV", "methods_and_checks": ["A model of a step in thermal atomic layer etching. Materials and reagents are varied systematically, so this pair needn't be a known or workable etch. A star marks what is bound to the surface. Each gas is the one written molecule, though some would condense or form dimers, as those of Al and Ga do strongly. Plane-wave PAW DFT on slabs in the DFT code, with no zero-point terms. A learned potential proposed the structures, r²SCAN+rVV10 converged them, and any other method is a single point on those. This sort missed our check against the temperatures at which chlorosilanes begin to exchange Cl for F on fluoride powders, which tests only an order. Over 14 cases, the path's highest point over the free reagent in r²SCAN+rVV10 put 16 of 22 like pairs (73%) in the measured order, where the mark was 75% and chance gives 50%. No other reagent or sort of surface was tested. Si(CH₃)₄, which doesn't react, lay above SiCl₄ on 5 of the 5 fluorides that have both values, where the mark was 5 of 6. No single step's measured barrier was found. RPBE has no dispersion term, so can put a state that dispersion binds, as it does a large adsorbed molecule, far too high. The methods' agreement is therefore also counted without it. A search with twice the effort and another seed led DFT to a highest saddle or a product over 0.1 eV lower in 8 of 28 repeated cases (by up to 1.19 eV), and to another sort of outcome in 3. On bare oxides alone, it found a lower one in 4 of 7. "], "members": [{"member": "amorphous Al₂O₃ with 7.2 F per nm²", "note": "F* + NbCl₅ → Cl* + NbFCl₄. The gas is bound as an adduct, by its Nb to the surface's F. It's on the prepared surface, which can rebuild to a lower form. Its own record lists a doubt.", "r²SCAN+rVV10": -1.46, "HSE06-D3(BJ)": -1.54, "rev-vdW-DF2": -1.15, "RPBE": -0.05, "ωB97M-V": -1.5}, {"member": "fluorinated α-Al₂O₃(0001), with 10.2 F per nm²", "note": "F* + NbCl₅ → Cl* + NbFCl₄. The gas is bound as an adduct, by its Nb to the surface's F. It's on the prepared surface, which can rebuild to a lower form. Its own record lists a doubt.", "r²SCAN+rVV10": -1.36, "HSE06-D3(BJ)": -1.4, "rev-vdW-DF2": -1.08, "RPBE": 0.08, "ωB97M-V": -1.41}, {"member": "fluorinated α-Al₂O₃(0001), with 15.3 F per nm²", "note": "F* + NbCl₅ → Cl* + NbFCl₄. Its own record lists a doubt.", "r²SCAN+rVV10": -0.37, "HSE06-D3(BJ)": -0.55, "rev-vdW-DF2": -0.3, "RPBE": 0.35, "ωB97M-V": -0.42}], "agreement": {"margin": 0.03, "all methods but RPBE": {"on_each_member's_sign": {"agree": 3, "disagree": 0}, "on_each_pair's_order": {"agree": 3, "disagree": 0}}, "all methods": {"on_each_member's_sign": {"agree": 1, "disagree": 2}, "on_each_pair's_order": {"agree": 3, "disagree": 0}}, "HSE06-D3(BJ) against r²SCAN+rVV10": {"on_each_member's_sign": {"agree": 3, "disagree": 0}, "on_each_pair's_order": {"agree": 3, "disagree": 0}, "mean_difference": -0.1, "mean_absolute_difference_as_percent_of_the_mean_size": 9.4, "mean_absolute_difference_in_changes_between_members_as_percent_of_their_mean_size": 12.8}, "rev-vdW-DF2 against r²SCAN+rVV10": {"on_each_member's_sign": {"agree": 3, "disagree": 0}, "on_each_pair's_order": {"agree": 3, "disagree": 0}, "mean_difference": 0.22, "mean_absolute_difference_as_percent_of_the_mean_size": 20.7, "mean_absolute_difference_in_changes_between_members_as_percent_of_their_mean_size": 22.0}, "ωB97M-V against r²SCAN+rVV10": {"on_each_member's_sign": {"agree": 3, "disagree": 0}, "on_each_pair's_order": {"agree": 3, "disagree": 0}, "mean_difference": -0.0467, "mean_absolute_difference_as_percent_of_the_mean_size": 4.4, "mean_absolute_difference_in_changes_between_members_as_percent_of_their_mean_size": 0.9}, "RPBE against r²SCAN+rVV10": {"on_each_member's_sign": {"agree": 1, "disagree": 2}, "on_each_pair's_order": {"agree": 3, "disagree": 0}, "mean_difference": 1.19, "mean_absolute_difference_as_percent_of_the_mean_size": 111.9, "mean_absolute_difference_in_changes_between_members_as_percent_of_their_mean_size": 66.1}}}, {"quantity": "the reaction energy, in eV", "methods_and_checks": ["A model of a step in thermal atomic layer etching. Materials and reagents are varied systematically, so this pair needn't be a known or workable etch. A star marks what is bound to the surface. Each gas is the one written molecule, though some would condense or form dimers, as those of Al and Ga do strongly. Plane-wave PAW DFT on slabs in the DFT code, with no zero-point terms. A learned potential proposed the structures, r²SCAN+rVV10 converged them, and any other method is a single point on those. This sort missed our check against the temperatures at which chlorosilanes begin to exchange Cl for F on fluoride powders, which tests only an order. Over 14 cases, the path's highest point over the free reagent in r²SCAN+rVV10 put 16 of 22 like pairs (73%) in the measured order, where the mark was 75% and chance gives 50%. No other reagent or sort of surface was tested. Si(CH₃)₄, which doesn't react, lay above SiCl₄ on 5 of the 5 fluorides that have both values, where the mark was 5 of 6. No single step's measured barrier was found. RPBE has no dispersion term, so can put a state that dispersion binds, as it does a large adsorbed molecule, far too high. The methods' agreement is therefore also counted without it. A search with twice the effort and another seed led DFT to a highest saddle or a product over 0.1 eV lower in 8 of 28 repeated cases (by up to 1.19 eV), and to another sort of outcome in 3. On bare oxides alone, it found a lower one in 4 of 7. "], "members": [{"member": "amorphous Al₂O₃ with 7.2 F per nm²", "note": "F* + NbCl₅ → Cl* + NbFCl₄. It's on the prepared surface, which can rebuild to a lower form. Its own record lists a doubt.", "r²SCAN+rVV10": -0.01, "HSE06-D3(BJ)": -0.01, "rev-vdW-DF2": 0.03, "RPBE": 0.03, "ωB97M-V": -0.08}, {"member": "fluorinated α-Al₂O₃(0001), with 10.2 F per nm²", "note": "F* + NbCl₅ → Cl* + NbFCl₄. It's on the prepared surface, which can rebuild to a lower form. Its own record lists a doubt.", "r²SCAN+rVV10": -0.04, "HSE06-D3(BJ)": -0.06, "rev-vdW-DF2": -0.01, "RPBE": -0.01, "ωB97M-V": -0.11}, {"member": "fluorinated α-Al₂O₃(0001), with 15.3 F per nm²", "note": "F* + NbCl₅ → Cl* + NbFCl₄. The surface after is in the lowest form that was found with the ligand on that atom, and not the path's own. Its own record lists a doubt.", "r²SCAN+rVV10": 0.9, "rev-vdW-DF2": 0.88, "RPBE": 1.03, "HSE06-D3(BJ)": 0.81, "ωB97M-V": 0.79}], "agreement": {"margin": 0.03, "all methods but RPBE": {"on_each_member's_sign": {"agree": 1, "disagree": 0, "too_close_to_tell": 2}, "on_each_pair's_order": {"agree": 2, "disagree": 0, "too_close_to_tell": 1}}, "all methods": {"on_each_member's_sign": {"agree": 1, "disagree": 0, "too_close_to_tell": 2}, "on_each_pair's_order": {"agree": 2, "disagree": 0, "too_close_to_tell": 1}}, "HSE06-D3(BJ) against r²SCAN+rVV10": {"on_each_member's_sign": {"agree": 2, "disagree": 0, "too_close_to_tell": 1}, "on_each_pair's_order": {"agree": 2, "disagree": 0, "too_close_to_tell": 1}, "mean_difference": -0.0367, "mean_absolute_difference_as_percent_of_the_mean_size": 11.6, "mean_absolute_difference_in_changes_between_members_as_percent_of_their_mean_size": 9.6}, "rev-vdW-DF2 against r²SCAN+rVV10": {"on_each_member's_sign": {"agree": 1, "disagree": 0, "too_close_to_tell": 2}, "on_each_pair's_order": {"agree": 2, "disagree": 0, "too_close_to_tell": 1}, "mean_difference": 0.0167, "mean_absolute_difference_as_percent_of_the_mean_size": 9.5, "mean_absolute_difference_in_changes_between_members_as_percent_of_their_mean_size": 6.4}, "ωB97M-V against r²SCAN+rVV10": {"on_each_member's_sign": {"agree": 2, "disagree": 0, "too_close_to_tell": 1}, "on_each_pair's_order": {"agree": 2, "disagree": 0, "too_close_to_tell": 1}, "mean_difference": -0.0833, "mean_absolute_difference_as_percent_of_the_mean_size": 26.3, "mean_absolute_difference_in_changes_between_members_as_percent_of_their_mean_size": 4.3}, "RPBE against r²SCAN+rVV10": {"on_each_member's_sign": {"agree": 1, "disagree": 0, "too_close_to_tell": 2}, "on_each_pair's_order": {"agree": 2, "disagree": 0, "too_close_to_tell": 1}, "mean_difference": 0.0667, "mean_absolute_difference_as_percent_of_the_mean_size": 21.1, "mean_absolute_difference_in_changes_between_members_as_percent_of_their_mean_size": 10.6}}}]}